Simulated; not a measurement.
{"kind": "the pinning of a ferroelectric domain wall by a point defect", "material": "Hf₀.₅Zr₀.₅O₂ (ordered, in planes that alternate along c)", "phase": "the polar orthorhombic phase (Pca2₁), with its long axis a, its polar and spacer layers of oxygen stacked along b, and its polar axis c. Its non-polar parent is taken as the cubic fluorite", "condition": "on its own relaxed lattice", "wall": "180° wall on (110), with the tetragonal pattern reversed and the polar layers in register", "domains": "B is A under the operation (a,b,−c) about a cation's site of the cubic fluorite. The tetragonal pattern is the oxygen columns' alternating shift along a.", "route": "As the wall moves, the threefold oxygens pass through the cations' plane, into the next tetrahedron along c.", "defect": "Al in place of Hf paired with a vacancy of O, with a charge of +1", "site": "at (0, 0, 0) and (0.25, −0.25, 0.25) of the non-polar parent's cell. The oxygen's site has 3 cation neighbours in A and 3 in B", "method": "Plane-wave PAW DFT at 0 K, with no applied field and no zero-point energy, in our DFT code, whose builds are named with the runs below. The main method is r²SCAN+rVV10, on whose forces the structures were relaxed. The periodic cell has 216 sites and two walls, and is 33 Å long. Its vectors are held at the clean cell's, midway through a step. The defect repeats every 8.9 Å along the wall, one to 74 Å², and every energy is for that area. A uniform background balances its charge, with no correction. Its images make a charged sheet, whose field can attract a wall that is more polarisable than a domain. One wall was put at 4 places, 3.6 Å apart. At each, the defect began on its own site, wherever the switching had carried that, and its diffusion wasn't searched. Deep in a domain the defect lies 10.0 Å or more from either wall. Each time DFT relaxed it, the learned potential PET-MAD then relaxed 11 shaken copies, and DFT tried the lowest other forms that it found, and those from the wall's other places, if any. PET-MAD also relaxed up to 26 starts each time with one nearby oxygen moved by about 1 Å. DFT tried up to three low forms from those, and any like forms from the other places, short of a hop, which lowered 1 of the 6 structures, by up to 0.14 eV. Switching carries one part of the defect along, and a wall that leaves it behind wasn't calculated. A wall's stated distance leaves out any slide or lean of under a fifth of a step. At its lowest place, the host's moves and any empty site count from a clean cell whose wall lies only about there, which can shift them by 0.1 Å or more. A climbing elastic band joins each place to the next. It began on the clean wall's path, and on another too where PET-MAD found a lower one from other orders of the moving rows. The values in r²SCAN, PBEsol, LDA and HSE06 are single points on the main method's structures, stretched to each one's own lattice, which tend to agree better than separate relaxations would. Our DFT code's energies are on a shifted 2×2×1 k-mesh, at a cutoff of 540 eV (510 in HSE06). Its search for lower electronic states was on for each of those points, which were closed shells, without spin.", "numerical_checks": "For 55 cases in AlN, GaN and ZnO, a cell of 1.5 or 2 times the area, with longer columns, changed 54 bindings by 0.012 eV on average (7% of their mean size, and 0.15 eV at most, though some under 0.04 eV rose by half or more), and one by 0.22 eV, or 46% (GaN's N vacancy with a charge of +3, which took another form in the wider cell). But the barrier through the defect, less the clean wall's, fell in 46 of the 47 that have one, on average by about 100% of its mean size, and in nine enough to change its sign. For three defects in PbTiO₃, at 2.25 times the area, those two changes were 27% and 87%. For six at HfO₂'s Pbca wall, at twice the area, they were 7% and 104%, and for a charged vacancy the second changed sign. At another of HfO₂'s (010) walls three bindings fell by 8 to 38%, most for a charged vacancy that had held the wall partway through a step. So barriers, and such bindings, hold only for the cell that is named. Other walls of fluorites, and the niobates, hadn't been compared so. In 16 cases VASP's bindings on the same structures differed by 4% on average. Three times as many shaken copies changed none of 15 defects in AlN, HfO₂ and PbTiO₃ by over 1 meV, but shakes can miss a lower form altogether. Only fluorites can have had such starts, and the method says if they did. ", "series": ["The 180° wall on (110), with the tetragonal pattern reversed and the polar layers in register, moving so that the threefold oxygens pass through the cations' plane, into the next tetrahedron along c, in Hf₀.₅Zr₀.₅O₂ (ordered, in planes that alternate along c), on its own relaxed lattice, with a defect at (0, 0, 0) and (0.25, −0.25, 0.25) of the non-polar parent's cell, in a supercell of 216 sites, changing the defect", "The 180° wall on (110), with the tetragonal pattern reversed and the polar layers in register, moving so that the threefold oxygens pass through the cations' plane, into the next tetrahedron along c, with Al in place of a cation paired with a vacancy of O, with a charge of +1, at (0, 0, 0) and (0.25, −0.25, 0.25) of the non-polar parent's cell, in a supercell of 216 sites, changing the crystal"], "lab_check": "No measured wall energy, barrier or binding energy was found for HfO₂ or ZrO₂, so these values are unchecked. Of the first twelve 180° walls calculated in Hf₀.₅Zr₀.₅O₂, the main method's lowest is the one that is locally Pbca, which is the one that has been imaged (PMC8814215). That is a weak test, since earlier calculations agree. A preprint's line scans find more La at two of HfO₂'s walls than in the domains (arXiv:2603.15041), and our mark, set beforehand, was that La paired with a vacancy binds by over 0.05 eV at more than half of the walls. It does so at four of the six that were calculated, one of them by only 0.07 eV, and the other two give no binding, since the vacancy hops. That too is weak, as it tests only a sign, and our rule for telling a hop was settled after those runs.", "doubts": ["Some of these results are doubtful; see the notes after them."], "frame": "The wall lies in the xy plane, with the domain A above it and B below, and a step moves it upwards, so that B grows. From the non-polar parent, A's cations are shifted against its anions towards +x, and B's towards −x, and at a 90° wall both towards +z as well. A row is a line of atoms along x.", "meanings": "The binding energy is how far the lowest of the wall's places lies below the defect deep in the domain that it prefers. It's about zero or negative for a defect that repels the wall. It's counted from the named site, and another may be far lower even in a domain. The highest climb is the largest rise from any place to a later one as the wall passes, where steps beyond those calculated are taken to have the clean barrier.", "binding_energy_eV": {"r²SCAN+rVV10": 0.626, "r²SCAN": 0.667, "PBEsol": 0.607, "LDA": 0.564, "HSE06": 0.736}, "energy_deep_in_B_less_that_deep_in_A_eV": {"r²SCAN+rVV10": 0.0, "r²SCAN": 0.0, "PBEsol": 0.0, "LDA": 0.0, "HSE06": -0.001}, "clean_wall's_barrier_eV": {"r²SCAN+rVV10": 0.245, "r²SCAN": 0.262, "PBEsol": 0.256, "LDA": 0.257, "HSE06": 0.283}, "barrier_of_the_step_through_the_defect_upwards_and_downwards_eV": {"r²SCAN+rVV10": [0.274, 0.8], "r²SCAN": [0.211, 0.802], "PBEsol": [0.257, 0.77], "LDA": [0.344, 0.788], "HSE06": [0.173, 0.852]}, "highest_climb_to_pass_the_defect_upwards_and_downwards_eV": {"r²SCAN+rVV10": [0.872, 0.872], "r²SCAN": [0.929, 0.929], "PBEsol": [0.863, 0.863], "LDA": [0.821, 0.821], "HSE06": [1.02, 1.02]}, "agreement": "The methods agree on the sign of the defect's binding energy to the wall, and span 23% of the largest value. The methods agree on the sign of the barrier of the step through the defect, as the mean of its two directions, less the clean wall's, and span 26% of the largest value. The methods agree on the sign of the highest climb to pass the defect, in the harder direction, less the clean wall's barrier, and span 23% of the largest value.", "as_the_wall_passes": {"states": ["defect deep in A", "wall 6.4 Å below the pair's middle", "top of band 1", "wall 3.6 Å below the pair's middle", "top of band 2", "wall 0.9 Å above the pair's middle", "top of band 3", "wall 4.5 Å above the pair's middle", "defect deep in B"], "energies_eV": {"r²SCAN+rVV10": [0.0, 0.009, 0.2, -0.1, 0.174, -0.626, 0.204, -0.004, 0.0], "r²SCAN": [0.0, 0.008, 0.223, -0.076, 0.135, -0.667, 0.22, -0.011, 0.0], "PBEsol": [0.0, 0.006, 0.21, -0.094, 0.162, -0.608, 0.212, -0.022, 0.0], "LDA": [0.0, 0.007, 0.205, -0.121, 0.223, -0.564, 0.232, -0.007, 0.0], "HSE06": [0.0, 0.013, 0.253, -0.058, 0.115, -0.737, 0.26, -0.01, -0.001]}}, "in_r²SCAN+rVV10": {"clean_wall_energy_mJ_per_m2": 163, "single_domain": {"lattice_Å": {"a": 5.251, "b": 5.039, "c": 5.063}, "change_of_polarisation_as_the_wall_passes_by_Berry_phases_µC_per_cm2": 134.4}, "deep_in_A": {"Al in place of Hf": {"distances_to_the_nearest_counter_ions_Å": [1.82, 1.86, 1.89, 1.9, 2.18, 2.49, 3.01, 3.48], "Bader_charge": 2.59}, "a vacancy of O": {"distances_of_the_nearest_counter_ions_from_the_empty_site_Å": [2.24, 2.27, 2.33, 3.21]}, "from_the_first_part_to_the_second_Å": [0.76, 2.09, 0.68], "furthest_move_of_a_host_atom": "O, by 0.58 Å"}, "deep_in_B": {"Al in place of Hf": {"distances_to_the_nearest_counter_ions_Å": [1.82, 1.86, 1.89, 1.9, 2.18, 2.48, 3.02, 3.48], "Bader_charge": 2.59}, "a vacancy of O": {"distances_of_the_nearest_counter_ions_from_the_empty_site_Å": [2.24, 2.27, 2.33, 3.21]}, "from_the_first_part_to_the_second_Å": [-0.76, 2.09, 0.68], "furthest_move_of_a_host_atom": "O, by 0.58 Å"}, "at_the_lowest_of_the_wall's_places": {"Al in place of Hf": {"distances_to_the_nearest_counter_ions_Å": [1.83, 1.87, 1.94, 1.98, 2.0, 2.55, 3.04, 3.4], "Bader_charge": 2.59}, "a vacancy of O": {"distances_of_the_nearest_counter_ions_from_the_empty_site_Å": [2.19, 2.26, 2.4, 3.12]}, "from_the_first_part_to_the_second_Å": [-0.36, 2.08, 0.81], "furthest_move_of_a_host_atom": "O, by 0.61 Å"}}, "from_the_last_filled_level_to_the_first_empty_one_on_the_k-mesh_deep_in_A_deep_in_B_and_at_the_lowest_place_eV": {"about": "The charged sheet bends the bands across this cell, which can narrow these by 1 eV or more, and in a squat cell its images can widen them. So they're neither the crystal's gap nor a lone defect's level.", "r²SCAN+rVV10": [4.09, 4.11, 4.37], "HSE06": [5.18, 5.2, 5.46], "with_the_walls_and_no_defect": {"r²SCAN+rVV10": 4.6, "HSE06": 5.71}}, "structure_in_r²SCAN+rVV10": {"about": "The atoms within 3.9 Å of the first-named part of the defect at the lowest of the wall's places, in Å from it.", "atoms": ["Al 0.000 0.000 0.000", "O -0.733 0.748 -1.502", "O 1.150 -1.461 -0.197", "O -1.047 0.360 1.598", "O 1.433 1.371 -0.024", "O -1.304 -1.512 -0.082", "O 1.387 -0.055 2.135", "O 1.766 -0.109 -2.478", "Hf -0.225 -3.316 0.037", "Zr 2.450 -1.706 1.612", "O -0.730 -1.632 -2.893", "O -3.209 1.258 -0.115", "Zr -2.607 -1.692 1.597", "Hf -0.082 0.187 -3.520", "O 0.669 -2.936 1.872", "Zr 2.375 1.819 -1.925", "Zr -2.526 1.790 1.799", "Zr 2.596 1.760 1.737", "Zr 2.408 -1.949 -1.862", "Hf 0.030 0.441 3.605", "Zr -2.586 1.820 -1.955", "Zr -2.593 -1.918 -1.894"]}, "notes_on_the_results": {"doubts": ["The clean barrier in this cell is 20% above that of the same wall in its narrowest cell, for equal areas."]}, "run_times": ["r²SCAN+rVV10 relaxation of the unit cell in our DFT code, with starts or steps proposed by the learned potential PET-MAD, and its Berry phases (12 atoms): 55 s on 8 vCPUs (AMD EPYC).", "r²SCAN+rVV10 relaxations and elastic bands of a clean wall in our DFT code, with starts or steps proposed by the learned potential PET-MAD and a rough term for long-range fields (108 atoms): 1,569 s on 16 vCPUs (AMD EPYC).", "r²SCAN+rVV10 single points in our DFT code, with a search for lower electronic states, 3 runs (108 to 216 atoms): 423 to 2,998 s each on 16 vCPUs (AMD EPYC, Intel Xeon).", "r²SCAN+rVV10 relaxations and elastic bands of the clean wall in the defect's cell, in our DFT code, with starts or steps proposed by the learned potential PET-MAD (216 atoms): 3,221 s on 32 vCPUs (AMD EPYC).", "r²SCAN+rVV10 relaxations of the defect with the wall at one place, in our DFT code, with starts or steps proposed by the learned potential PET-MAD, 6 runs (215 atoms): 325 to 1,262 s each on 16 vCPUs (AMD EPYC, Intel Xeon).", "r²SCAN+rVV10 relaxations in our DFT code, where the defect's forms at the wall's places differed, from each other's, 2 runs (215 atoms): 8 to 329 s each on 16 vCPUs (AMD EPYC).", "a search by the learned potential PET-MAD for forms of the defect with one anion moved far, and r²SCAN+rVV10 relaxations in our DFT code of any low ones, 6 runs (215 atoms): 226 to 694 s each on 16 vCPUs (AMD EPYC, Intel Xeon).", "r²SCAN+rVV10 elastic bands of one step of the wall, in our DFT code, with starts or steps proposed by the learned potential PET-MAD, 3 runs (215 atoms): 2,267 to 6,369 s each on 16 vCPUs (Intel Xeon).", "r²SCAN relaxation of the unit cell in our DFT code, with starts or steps proposed by the learned potential PET-MAD, and its Berry phases (12 atoms): 61 s on 8 vCPUs (AMD EPYC).", "r²SCAN single points in our DFT code, with a search for lower electronic states, 2 runs (215 to 216 atoms): 948 to 2,442 s each on 16 vCPUs (AMD EPYC, Intel Xeon).", "PBEsol relaxation of the unit cell in our DFT code, with starts or steps proposed by the learned potential PET-MAD, and its Berry phases (12 atoms): 62 s on 8 vCPUs (AMD EPYC).", "PBEsol single points in our DFT code, with a search for lower electronic states, 2 runs (215 to 216 atoms): 530 to 627 s each on 16 vCPUs (AMD EPYC).", "LDA relaxation of the unit cell in our DFT code, with starts or steps proposed by the learned potential PET-MAD, and its Berry phases (12 atoms): 55 s on 8 vCPUs (AMD EPYC).", "LDA single points in our DFT code, with a search for lower electronic states, 2 runs (215 to 216 atoms): 319 to 389 s each on 16 vCPUs (AMD EPYC, Intel Xeon).", "HSE06 relaxation of the unit cell in our DFT code, with starts or steps proposed by the learned potential PET-MAD (12 atoms): 60 s on 8 vCPUs (AMD EPYC).", "HSE06 single points in our DFT code, with a search for lower electronic states (216 atoms): 140 s on one H100.", "HSE06 single points in our DFT code, with a search for lower electronic states (215 atoms): 7,649 s on 32 vCPUs (AMD EPYC)."]}